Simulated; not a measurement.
{"formula": "Cr8O21", "space_group": "P-1", "property": "band gap and magnetic moments under pressure", "method": {"name": "r²SCAN+U (U = 1 eV on Cr), from cells of slightly less and more volume with the shape and atoms relaxed, at 0 K", "program": "dft", "known_error": "In our tests of r²SCAN on nine mostly stiff crystals without moments, the gap's dE/d ln V was on average 1.0 eV from the measured one and its dE/dP 7 meV per GPa, though a soft crystal's error per GPa can be many times that, and those tests say nothing of a magnet's slopes."}, "notes": ["The remaining notes are on the crystal's structure and ground state.", "In our tests on oxides, the gap in r²SCAN with a U missed measured ones by 0.5 eV on average, and was about as often too wide as too narrow.", "r²SCAN+U can choose the wrong magnetic order, or give one to a crystal that really has none."], "caution": "Some of these results are doubtful; see the notes after them.", "structure": {"cell": {"a": 5.343, "b": 6.605, "c": 12.252, "alpha": 74.7, "beta": 89.04, "gamma": 77.05}, "sites": [["Cr", "2i", 0.1344, 0.3856, 0.2449], ["Cr", "2i", 0.2059, 0.166, 0.6012], ["Cr", "2i", 0.2362, 0.763, 0.0246], ["Cr", "2i", 0.3658, 0.6379, 0.5758], ["O", "1a", 0, 0, 0], ["O", "2i", 0.062, 0.7263, 0.4763], ["O", "2i", 0.1528, 0.5826, 0.703], ["O", "2i", 0.1156, 0.5503, 0.1061], ["O", "2i", 0.1485, 0.1429, 0.7288], ["O", "2i", 0.2373, 0.1447, 0.2455], ["O", "2i", 0.3353, 0.931, 0.5791], ["O", "2i", 0.3173, 0.7122, 0.9094], ["O", "2i", 0.3293, 0.4529, 0.3238], ["O", "2i", 0.4145, 0.3395, 0.5582], ["O", "2i", 0.4774, 0.7851, 0.087]], "relaxed_in": "r²SCAN+U (U = 1 eV on Cr)", "starting_structure": "a calculated one from the Materials Project"}, "values": {"gap_slope_with_pressure_meV_per_GPa": -40.1, "gap_slope_with_log_volume_eV": 0.98, "least_direct_gap_slope_with_log_volume_eV": 1.13, "log_moment_slope_with_log_volume": 0.05, "hydrostatic_bulk_modulus_GPa": 24.4}, "ground_state": {"method": "r²SCAN+U", "program": "dft", "energy_above_hull_meV_per_atom": 38, "band_gap_eV": 1.5, "magnetic_order": "antiferromagnetic"}, "notes_on_the_results": {"notes": ["With 2% less and more volume (steps of 0.02 in ln V), and the shape and atoms relaxed, in the same magnetic order, the pressure changes by +0.55 and −0.43 GPa, which is a bulk modulus of 24.4 GPa. Each 1% of volume changes a by 0.16%, b by 0.13% and c by 0.75%, and the angles too.", "The r²SCAN+U gap changes by −20 meV when squeezed and by +19 meV when stretched, so dE/d ln V is 0.98 eV and dE/dP is −40.1 meV per GPa.", "The least direct gap changes by −24 meV when squeezed and by +21 meV when stretched, so its dE/d ln V is 1.13 eV and its dE/dP is −46.5 meV per GPa.", "The integral of the spin density's size, which is 0.22 μB per atom, changes by −0.11% when squeezed and by +0.10% when stretched, so d ln m/d ln V is 0.05.", "A slope of under 1 eV in the volume is within the method's error, so even its sign is unsure."]}, "run_times": {"this_property": ["r²SCAN+U relaxation in a fixed cell, 11 runs (58 atoms, 63 k-points, spin-polarised): from 3.5 min (2 steps) to 9.5 min (7 steps) on 16 vCPUs (AMD EPYC), summing to 73 min.", "r²SCAN+U single point with band energies, 3 runs (58 atoms, 63 k-points, spin-polarised): from 2.0 min to 2.5 min (both of those: bands at 39 k-points) on 16 vCPUs (AMD EPYC), summing to 6.9 min.", "Together these used 21 vCPU-hours."]}}